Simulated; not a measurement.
{"title": "The residual resistivity of Ta2N (anti-CdI2 type) with Al on sites of Ta, 12.1 for each 100 of all its sites, which is 18% of its Ta sites", "composition, at.%": {"Ta": 54.5, "N": 33.3, "Al": 12.1}, "the perfect crystal": "Ta2N (anti-CdI2 type), P-3m1 (164)", "series": ["The residual resistivity of Ta2N (anti-CdI2 type) with Al on sites of Ta", "The residual resistivity of Ta2N (anti-CdI2 type) with defects, about 12 for each 100 of all the crystal's sites", "The residual resistivity of nitrides with Al on sites of the other element, about 12 for each 100 of all the crystal's sites"], "method": "The Kubo–Greenwood formula, summed by our own script on the levels and velocities of plane-wave PAW DFT in VASP 6.6.1, in r²SCAN, PBEsol and LDA, all on structures that PBEsol relaxed at 520 eV on 2×2×2 k-points. Each method has one self-consistent run on each cell, on 8 other inequivalent k-points, at 400 eV, with a Gaussian smearing of 0.1 eV and the PBE PAW datasets N, Al and Ta. The runs have no spin, and no moments were tried. A periodic cell conducts perfectly by itself, so each one's conductivity, as a mean over directions, was summed with an added scattering rate η of 0.1 to 0.5 eV (a Lorentzian's half width), and fitted to 1/(ρ + aη) + cη. The result is the cells' mean ρ, and the extrapolation is our own. The atoms are at rest, so it leaves out phonons, as well as grain boundaries, surfaces, spin–orbit coupling and localisation beyond the cell.", "structures found by": "Three supercells of different shapes each had 132 Ta and 66 N sites. In each, 24 random Ta atoms were replaced by Al. Each cell was shaken and relaxed on the learned potential PET-MAD, and PBEsol then relaxed its atoms and its cell. The disorder is frozen in, and wasn't annealed. We didn't calculate whether the crystal would hold so much, or would hold it in this form, so a real film may instead have other defects, clusters or a second phase.", "our tests": "We compared about 680 of our results with about 3 defects for each 100 sites, in PBEsol, with the dilute limit by another method and program, which they needn't match exactly. In hosts with ample carriers, about 530 defects with no spin gave a median of 0.99 times that limit, with four fifths between 0.78 and 1.22 times, and all between 0.3 and 2.5. Another 70 weak scatterers, whose limit is under 5 µΩ·cm, gave 0.8 to 2.3 times, and 34 that were run with spin 0.2 to 1.9. In semimetals and other hosts with few carriers, 46 gave 0.1 to 3.3 times. That leaves out the cases that we call unresolved and ten whose guests lay in another place, and no larger amount was compared. The functionals share these errors, so their spread is no bound on them.", "lab check": "This method narrowly passed its lab check on crystals. r²SCAN (or PBEsol, for three with moments) was off by a factor of 1.32 on average, where our limit for passing is 1.35, against the measured residual resistivities of 21 crystals with 2 to 26% of vacancies or solutes. It gave 0.6 to 1.3 times the measured value, but 3.5 times for one nitride whose perfect crystal is unstable. It put in the right order all ten pairs that differ only in amount, and whose measured values differ by over 20%. None had interstitials or exchanged atoms, and none was of NiAl, TiN, Ru, Mo, Rh or Ir.", "results": {"r²SCAN": {"the residual resistivity, in µΩ·cm": 96.4, "the same from each cell alone, µΩ·cm": [90.2, 94.9, 104], "the same from η of 0.2 to 0.6 eV, µΩ·cm": 101, "the same for the perfect crystal, which should give zero, µΩ·cm": 1.1, "states at the Fermi level, per eV and atom": 0.32, "the perfect crystal's states there": 0.37}, "PBEsol": {"the residual resistivity, in µΩ·cm": 99.3, "the same from each cell alone, µΩ·cm": [95.0, 98.4, 105], "the same from η of 0.2 to 0.6 eV, µΩ·cm": 104, "the same for the perfect crystal, which should give zero, µΩ·cm": 1.0, "states at the Fermi level, per eV and atom": 0.34, "the perfect crystal's states there": 0.37}, "LDA": {"the residual resistivity, in µΩ·cm": 100, "the same from each cell alone, µΩ·cm": [96.3, 99.6, 105], "the same from η of 0.2 to 0.6 eV, µΩ·cm": 105, "the same for the perfect crystal, which should give zero, µΩ·cm": 1.0, "states at the Fermi level, per eV and atom": 0.34, "the perfect crystal's states there": 0.38}}, "the methods' range, as % of their mean": 4, "the resistivity over the number of defects for each 100 of all the sites, µΩ·cm": {"r²SCAN": 8.0, "PBEsol": 8.2, "LDA": 8.2}, "each element's rough share of the states at the Fermi level within the atoms' spheres, in r²SCAN, %": {"Ta": 93, "N": 7, "Al": 0}, "the relaxed cells, in PBEsol": {"density, g/cm³": 13.9, "the perfect crystal's density, g/cm³": 15.8, "swelling over the perfect crystal with as many sites, % by volume (unsure by 0.5 points or more)": -3.1, "the largest principal strain of any cell against the perfect crystal, at equal volumes, % (unsure by up to 2 points)": 2.0, "rms move of the atoms from their sites, Å": 0.07, "shortest and typical distance from an atom of the first element to the nearest of the second, Å": {"Al–Al": [2.74, 2.88], "Al–N": [2.03, 2.1], "Al–Ta": [2.74, 2.82], "N–N": [2.79, 2.9], "N–Ta": [2.09, 2.14], "Ta–Ta": [2.83, 2.91]}}, "the first cell": {"vectors, Å": [[6.052, -5.217, 9.701], [9.084, 10.464, 0.013], [-7.548, 7.842, 9.7]], "atoms, Å": [["N", 7.57, 13.06, 19.4], ["N", -1.55, 2.58, 4.86], ["N", -1.5, 2.59, 9.7], ["N", -1.48, 2.6, 14.55], ["N", -3.01, 5.21, 9.71], ["N", -3.04, 5.32, 14.58], ["N", -4.53, 7.83, 9.71], ["N", 4.53, -2.58, 9.71], ["N", 3.01, 0.0, 4.86], ["N", 3.04, 0.01, 9.7], ["N", 2.98, 0.04, 14.54], ["N", 1.49, 2.49, 4.8], ["N", 1.54, 2.66, 9.72], ["N", 1.55, 2.57, 14.54], ["N", -0.09, 5.3, 4.81], ["N", 0.11, 5.2, 9.75], ["N", 0.04, 5.22, 14.55], ["N", -1.47, 7.86, 9.71], ["N", -1.56, 7.82, 14.57], ["N", -3.0, 10.46, 9.72], ["N", 7.55, -2.59, 9.71], ["N", 6.05, 0.1, 9.73], ["N", 4.52, 2.63, 4.85], ["N", 4.62, 2.57, 9.73], ["N", 4.58, 2.65, 14.57], ["N", 3.02, 5.35, 4.87], ["N", 2.99, 5.21, 9.75], ["N", 3.12, 5.18, 14.56], ["N", 1.6, 7.84, 4.87], ["N", 1.57, 7.95, 9.73], ["N", 1.55, 7.88, 14.57], ["N", 0.11, 10.43, 9.72], ["N", -1.49, 13.09, 9.72], ["N", 9.06, 0.05, 9.72], ["N", 0.05, 10.48, 14.55], ["N", 7.56, 2.7, 9.71], ["N", 6.06, 5.27, 4.86], ["N", 6.13, 5.21, 9.71], ["N", 6.03, 5.18, 14.58], ["N", 4.54, 7.93, 4.86], ["N", 4.55, 7.97, 9.74], ["N", 4.63, 7.9, 14.52], ["N", 3.12, 10.5, 4.9], ["N", 3.06, 10.47, 9.74], ["N", 3.03, 10.53, 14.58], ["N", 1.63, 13.03, 9.73], ["N", 0.0, 15.72, 9.7], ["N", 10.53, 2.75, 9.7], ["N", 9.17, 5.2, 4.89], ["N", 9.12, 5.17, 9.65], ["N", 7.59, 7.97, 4.85], ["N", 7.54, 7.87, 9.69], ["N", 7.59, 7.83, 14.56], ["N", 6.04, 10.35, 4.85], ["N", 5.95, 10.45, 9.72], ["N", 6.06, 10.38, 14.54], ["N", 4.48, 13.06, 4.89], ["N", 4.51, 12.97, 9.71], ["N", 4.46, 13.04, 14.58], ["N", 3.04, 15.67, 9.71], ["N", 11.99, 5.25, 9.67], ["N", 10.53, 7.87, 4.84], ["N", 10.58, 7.79, 9.69], ["N", 9.07, 10.41, 4.84], ["N", 9.07, 10.46, 9.71], ["N", 9.22, 10.45, 14.57], ["Al", 1.46, 0.85, 3.48], ["Al", 4.51, -0.86, 6.23], ["Al", 4.51, 0.88, 13.19], ["Al", 1.55, 4.37, 11.1], ["Al", 6.1, 1.81, 11.05], ["Al", 4.59, 4.35, 15.93], ["Al", 3.04, 7.0, 6.22], ["Al", 1.62, 9.63, 11.05], ["Al", 9.04, 3.54, 8.42], ["Al", 7.6, 4.35, 11.01], ["Al", 4.59, 9.56, 6.12], ["Al", 4.48, 9.67, 10.99], ["Al", 6.08, 8.71, 13.15], ["Al", 3.05, 12.21, 6.19], ["Al", 4.52, 11.31, 8.4], ["Al", 3.07, 12.13, 11.0], ["Al", 3.04, 12.21, 15.91], ["Al", 9.01, 8.78, 3.54], ["Al", 10.51, 4.41, 10.95], ["Al", 6.08, 8.76, 3.56], ["Al", 10.57, 6.06, 8.36], ["Al", 7.55, 9.57, 6.16], ["Al", 4.55, 14.82, 6.21], ["Al", 1.56, 0.82, 13.22], ["Ta", -0.02, 1.74, 1.27], ["Ta", -1.53, 4.33, 6.1], ["Ta", 0.01, 3.49, 8.46], ["Ta", -1.47, 4.35, 10.94], ["Ta", 0.03, 3.45, 13.3], ["Ta", -1.5, 4.36, 15.78], ["Ta", 0.0, 3.5, 18.16], ["Ta", -3.0, 6.96, 10.95], ["Ta", -1.51, 6.08, 13.3], ["Ta", 6.06, -1.73, 8.44], ["Ta", -4.52, 9.6, 10.95], ["Ta", 4.52, 0.88, 3.59], ["Ta", 4.52, -0.84, 10.98], ["Ta", -0.02, 3.5, 3.65], ["Ta", 3.01, 1.74, 6.1], ["Ta", 4.54, 0.89, 8.43], ["Ta", 3.04, 1.79, 10.98], ["Ta", -2.99, 6.95, 6.11], ["Ta", -1.48, 6.1, 8.48], ["Ta", 1.51, 4.37, 6.05], ["Ta", 3.05, 3.51, 8.47], ["Ta", 3.08, 3.44, 13.29], ["Ta", 1.57, 4.35, 15.82], ["Ta", -3.0, 8.72, 8.46], ["Ta", 0.04, 6.99, 6.11], ["Ta", 1.54, 6.1, 8.46], ["Ta", 0.07, 6.98, 10.94], ["Ta", 1.56, 6.12, 13.31], ["Ta", 0.01, 6.98, 15.78], ["Ta", 1.54, 6.15, 18.16], ["Ta", -1.45, 9.6, 10.96], ["Ta", 0.01, 8.71, 13.31], ["Ta", 6.05, 1.75, 6.07], ["Ta", 7.57, 0.92, 8.44], ["Ta", 4.54, 4.39, 1.25], ["Ta", 6.05, 3.53, 3.61], ["Ta", 7.54, -0.82, 10.97], ["Ta", 2.99, 3.49, 3.63], ["Ta", 1.5, 6.12, 3.58], ["Ta", 4.52, 4.41, 6.08], ["Ta", 6.06, 3.52, 8.42], ["Ta", 4.57, 4.34, 10.93], ["Ta", 6.09, 3.5, 13.28], ["Ta", 0.06, 8.72, 8.44], ["Ta", 4.56, 6.13, 8.46], ["Ta", 3.07, 7.0, 10.95], ["Ta", 4.59, 6.12, 13.3], ["Ta", 3.06, 6.95, 15.77], ["Ta", -1.48, 11.35, 8.46], ["Ta", 1.62, 9.61, 6.08], ["Ta", 3.05, 8.75, 8.39], ["Ta", 3.08, 8.73, 13.3], ["Ta", 1.56, 9.62, 15.84], ["Ta", 3.04, 8.78, 18.17], ["Ta", 0.06, 12.19, 10.94], ["Ta", 1.53, 11.36, 13.27], ["Ta", 6.05, 7.02, 1.28], ["Ta", 7.59, 6.18, 3.64], ["Ta", 9.08, 1.83, 10.95], ["Ta", 4.55, 6.14, 3.61], ["Ta", 7.58, 4.41, 6.1], ["Ta", 3.07, 8.73, 3.56], ["Ta", 6.02, 7.03, 6.09], ["Ta", 7.61, 6.12, 8.42], ["Ta", 6.06, 6.96, 10.93], ["Ta", 7.58, 6.13, 13.28], ["Ta", 6.08, 6.95, 15.79], ["Ta", 1.55, 11.33, 8.4], ["Ta", 6.03, 8.74, 8.43], ["Ta", 4.57, 9.6, 15.81], ["Ta", 0.03, 13.93, 8.48], ["Ta", 4.57, 11.32, 13.29], ["Ta", 12.1, 3.51, 8.44], ["Ta", 1.52, 14.8, 10.96], ["Ta", 3.04, 13.98, 13.29], ["Ta", 7.51, 9.62, 1.27], ["Ta", 9.06, 7.0, 6.13], ["Ta", 9.05, 6.94, 10.92], ["Ta", 10.57, 6.11, 13.25], ["Ta", 9.09, 8.7, 8.46], ["Ta", 7.57, 9.6, 10.96], ["Ta", 9.09, 8.71, 13.31], ["Ta", 7.62, 9.57, 15.8], ["Ta", 3.07, 13.91, 8.42], ["Ta", 6.01, 12.17, 6.1], ["Ta", 7.54, 11.31, 8.45], ["Ta", 6.03, 12.18, 10.98], ["Ta", 7.59, 11.29, 13.34], ["Ta", 6.04, 12.21, 15.78], ["Ta", 7.58, 11.32, 18.14], ["Ta", -3.02, 3.46, 8.44], ["Ta", 4.56, 14.79, 10.95], ["Ta", 6.06, 13.95, 13.34], ["Ta", 12.11, 7.0, 6.1], ["Ta", 13.59, 6.12, 8.45], ["Ta", -6.05, 6.96, 10.98], ["Ta", -4.58, 6.12, 13.3], ["Ta", 12.08, 6.96, 10.96], ["Ta", 7.54, 11.3, 3.6], ["Ta", 1.49, -0.87, 6.1], ["Ta", 3.0, -1.77, 8.44], ["Ta", 10.6, 9.58, 10.96], ["Ta", 3.02, -1.73, 13.33], ["Ta", -0.03, 1.74, 6.09], ["Ta", 1.5, 0.86, 8.45], ["Ta", 0.02, 1.76, 10.97], ["Ta", 0.02, 1.72, 15.8], ["Ta", -4.51, 6.1, 8.46]]}, "run_times": ["relaxations with the learned potential PET-MAD, and not DFT, 4 runs (198 atoms): 35 to 43 s each on 4 vCPUs (AMD EPYC, Intel Xeon).", "PBEsol relaxation, in VASP, 4 runs (198 atoms): 1,321 to 2,146 s each on 32 vCPUs (AMD EPYC, Intel Xeon).", "r²SCAN single point with optical matrix elements, in VASP, 6 runs (198 atoms): 1,182 to 2,343 s each on 32 vCPUs (AMD EPYC, Intel Xeon).", "PBEsol single point with optical matrix elements, in VASP, 6 runs (198 atoms): 949 to 1,668 s each on 32 vCPUs (AMD EPYC, Intel Xeon).", "LDA single point with optical matrix elements, in VASP, 6 runs (198 atoms): 726 to 1,851 s each on 32 vCPUs (AMD EPYC, Intel Xeon)."]}